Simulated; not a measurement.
{"material": "amorphous Pr₀.₆Zr₀.₄O₁.₀₃N₀.₄₄ on 4H-SiC", "family": "amorphous insulators on GaN and silicon carbide", "design": {"channel": "4H-SiC", "host": "Pr", "guest": "Zr", "share": 0.4, "nitrogen": 0.3}, "what": "one cell of amorphous Pr₀.₆Zr₀.₄O₁.₀₃N₀.₄₄", "formula": "Pr24Zr16N18O41", "method": "Quenched from the melt with the learned potential PET-MAD, which also gave the vibrations, and relaxed with its cell in r²SCAN (our DFT code). The gap with vibrations is from one snapshot, so its difference from the gap at rest is noisy. A gap is at Γ. It passes over one filled level for every 20 anions, and up to as many empty ones that are spread over fewer than ten atoms. The optical permittivity is from r²SCAN in VASP.", "check_against_measurements": {"summary": "Barriers for holes were compared with 18 photoemission values from three groups, mostly of simple oxides on GaN. A change of insulator within one group's values was 0.63 eV off, against 1.03 eV for predicting no change, but among the metal oxides alone it was hardly better than predicting no change. Barriers for electrons failed the same check (1.6 eV off, no better than no change), and oxynitrides, the interface's own dipole and the other properties are unchecked.", "properties": {"barrier for holes": {"bar": "missed, with an error in a change of 0.63 eV, where 0.5 was allowed and predicting no change gives 1.03", "least_change_taken_as_resolved": "0.65 eV"}}, "failed": {"barrier for electrons": "an error in a change of 1.63 eV, against a bar of 0.50 and 1.60 for predicting no change"}}, "known_limit": "Against 12 measured cases on GaN and SiC, ten of this method's conduction edges were within about 0.8 eV, as often high as low. MgO's was about 3 eV too low, and that of an oxide of Al and Ti 1.5 eV too high. So a change in the barrier for electrons between insulators was no better than predicting none. Where our DFT code holds a lanthanide's 4f shell in the core, it uses pslibrary's PAW files with an added f projector. That projector was set by agreement with VASP, so a repeat in VASP isn't wholly independent.", "caveats": ["The learned potential treated Pr as La. DFT has Pr with its 4f shell in the core, so the edges leave out any 4f levels.", "By our own rule, a cell is partly crystallised if its cations' strongest Bragg peak is over half a perfect crystal's. Glassy ones have 0.15 to 0.4 of it, and some lie between.", "The hybrid's gaps of these glasses can miss those of real films by about 2 eV either way. Silica's is 9.9 eV against a measured 8.9 (Afanas'ev and Stesmans, 2000), and MgO's barriers on GaN are 2.3 eV for holes and 0.1 for electrons, against a measured 1.2 and 2.8 (Supardan and colleagues, 2019)."], "quench_ps": 13.8, "partly_crystallised": false, "density_g_cm3": 5.94, "optical_permittivity_zz": 5.084, "gap_ev": {"r2scan": 2.907, "hse06": 3.653, "dielectric_dependent_pbe0": 3.987, "dielectric_dependent_pbe0_with_vibrations": 3.888}, "cations": {"Pr": {"anions_around": 6.375, "median_bond_angstrom": 2.469}, "Zr": {"anions_around": 5.5, "median_bond_angstrom": 2.12}}, "largest_force_left_ev_angstrom": 0.029, "structure_from_learned_potential": {"lattice_angstrom": [[11.802, 0.0, 0.0], [0.0, 11.802, 0.0], [0.0, 0.0, 11.802]], "sites_fractional": [["Pr", 0.4856, 0.7289, 0.3622], ["O", 0.8868, 0.8926, 0.1005], ["N", 0.906, 0.1483, 0.0714], ["Zr", 0.9734, 0.1543, 0.2369], ["Pr", 0.1248, 0.7045, 0.5246], ["Pr", 0.865, 0.2222, 0.5334], ["Zr", 0.0501, 0.4146, 0.3949], ["Pr", 0.1679, 0.3822, 0.661], ["O", 0.3175, 0.0686, 0.441], ["N", 0.9277, 0.3092, 0.3207], ["N", 0.2027, 0.3275, 0.4159], ["Pr", 0.743, 0.0267, 0.7766], ["N", 0.1525, 0.8333, 0.1546], ["Zr", 0.4362, 0.6961, 0.9624], ["N", 0.7221, 0.6621, 0.5661], ["Zr", 0.6504, 0.6759, 0.7956], ["Pr", 0.3108, 0.0918, 0.9497], ["N", 0.46, 0.6821, 0.7889], ["Pr", 0.3111, 0.2406, 0.2166], ["Zr", 0.3852, 0.1872, 0.68], ["O", 0.442, 0.2111, 0.8434], ["O", 0.8198, 0.3008, 0.7078], ["Zr", 0.9966, 0.8313, 0.2235], ["O", 0.7735, 0.4908, 0.2185], ["Zr", 0.9402, 0.4919, 0.1712], ["Pr", 0.2537, 0.6279, 0.1948], ["O", 0.4321, 0.7487, 0.1469], ["O", 0.2609, 0.5043, 0.8002], ["Zr", 0.9589, 0.0068, 0.9734], ["Pr", 0.3796, 0.4255, 0.446], ["Pr", 0.3884, 0.3935, 0.9071], ["O", 0.6692, 0.7351, 0.242], ["Zr", 0.3496, 0.5996, 0.6795], ["O", 0.6428, 0.5029, 0.7298], ["Pr", 0.5188, 0.0859, 0.4182], ["Pr", 0.1085, 0.0349, 0.7179], ["O", 0.4275, 0.5346, 0.0294], ["Pr", 0.0891, 0.5635, 0.8994], ["O", 0.6231, 0.9852, 0.0746], ["N", 0.6459, 0.8502, 0.733], ["Pr", 0.581, 0.554, 0.153], ["N", 0.9171, 0.0082, 0.3052], ["O", 0.5043, 0.9227, 0.2903], ["N", 0.0231, 0.0939, 0.5242], ["O", 0.0201, 0.4099, 0.7889], ["Zr", 0.1757, 0.1654, 0.4691], ["Pr", 0.6746, 0.1779, 0.0748], ["O", 0.3752, 0.8753, 0.9607], ["O", 0.9953, 0.3606, 0.5549], ["N", 0.4082, 0.3619, 0.657], ["O", 0.467, 0.2675, 0.3514], ["O", 0.2322, 0.5376, 0.5503], ["Zr", 0.9425, 0.9489, 0.4736], ["O", 0.2875, 0.282, 0.027], ["O", 0.5395, 0.1315, 0.6185], ["Pr", 0.904, 0.2928, 0.8955], ["Pr", 0.4355, 0.8719, 0.7023], ["O", 0.4032, 0.5439, 0.2809], ["O", 0.1047, 0.4876, 0.2413], ["O", 0.144, 0.13, 0.274], ["O", 0.6788, 0.1337, 0.2941], ["N", 0.9407, 0.4739, 0.0094], ["O", 0.2885, 0.7522, 0.3603], ["O", 0.9409, 0.1032, 0.8219], ["O", 0.3228, 0.0245, 0.7527], ["O", 0.5388, 0.8707, 0.5144], ["Pr", 0.8859, 0.5087, 0.6621], ["O", 0.8541, 0.9026, 0.8709], ["Pr", 0.6234, 0.3055, 0.7248], ["Pr", 0.2543, 0.9377, 0.2993], ["O", 0.5971, 0.345, 0.133], ["Pr", 0.8014, 0.642, 0.3622], ["N", 0.3634, 0.053, 0.1454], ["Pr", 0.6801, 0.3403, 0.3189], ["O", 0.7909, 0.9994, 0.5802], ["N", 0.2115, 0.1902, 0.6402], ["O", 0.8046, 0.8382, 0.4196], ["Zr", 0.6953, 0.8393, 0.5656], ["O", 0.0357, 0.6366, 0.7], ["O", 0.6905, 0.3684, 0.5276], ["Zr", 0.6167, 0.5307, 0.5532], ["O", 0.6144, 0.5317, 0.3781], ["N", 0.6182, 0.6807, 0.9706], ["O", 0.0617, 0.8464, 0.3899], ["N", 0.9358, 0.6726, 0.1977], ["Zr", 0.9474, 0.774, 0.7749], ["N", 0.0368, 0.7617, 0.9204], ["N", 0.1286, 0.9997, 0.9347], ["Pr", 0.8236, 0.7171, 0.0179], ["O", 0.4603, 0.6014, 0.5425], ["N", 0.8279, 0.6575, 0.8149], ["Pr", 0.7329, 0.9359, 0.2482], ["O", 0.7052, 0.2017, 0.886], ["O", 0.251, 0.6711, 0.989], ["Zr", 0.1812, 0.8328, 0.9869], ["O", 0.0063, 0.8662, 0.6292], ["O", 0.2803, 0.7519, 0.6481], ["Zr", 0.4723, 0.9203, 0.1183], ["O", 0.9763, 0.5663, 0.4583]]}, "structure_after_r2scan": {"lattice_angstrom": [[11.815, -0.522, 0.553], [-0.522, 11.788, 0.13], [0.553, 0.13, 11.59]], "sites_fractional": [["Pr", 0.4692, 0.7395, 0.3618], ["O", 0.9024, 0.8936, 0.1253], ["N", 0.9555, 0.1402, 0.0761], ["Zr", 0.0053, 0.1736, 0.2359], ["Pr", 0.126, 0.7164, 0.5174], ["Pr", 0.877, 0.203, 0.5123], ["Zr", 0.0568, 0.4283, 0.3891], ["Pr", 0.1357, 0.374, 0.6645], ["O", 0.29, 0.0271, 0.4478], ["N", 0.941, 0.3222, 0.3107], ["N", 0.1994, 0.3377, 0.3712], ["Pr", 0.7717, 0.0207, 0.7905], ["N", 0.1523, 0.8153, 0.1453], ["Zr", 0.4382, 0.687, 0.9638], ["N", 0.7028, 0.6643, 0.5867], ["Zr", 0.657, 0.6721, 0.7963], ["Pr", 0.3425, 0.0997, 0.9188], ["N", 0.4561, 0.6521, 0.7868], ["Pr", 0.3274, 0.2651, 0.1782], ["Zr", 0.4093, 0.2291, 0.6342], ["O", 0.4627, 0.2404, 0.8055], ["O", 0.8146, 0.2029, 0.7041], ["Zr", 0.9912, 0.7982, 0.2253], ["O", 0.7415, 0.4563, 0.2423], ["Zr", 0.9155, 0.4713, 0.1862], ["Pr", 0.2526, 0.6285, 0.186], ["O", 0.419, 0.7609, 0.1338], ["O", 0.2353, 0.488, 0.7959], ["Zr", 0.9923, 0.0044, 0.974], ["Pr", 0.3652, 0.4438, 0.4399], ["Pr", 0.3988, 0.419, 0.8664], ["O", 0.6456, 0.7104, 0.2524], ["Zr", 0.3269, 0.6095, 0.6764], ["O", 0.6293, 0.4889, 0.7638], ["Pr", 0.4916, 0.0551, 0.4329], ["Pr", 0.1457, 0.0339, 0.6992], ["O", 0.4088, 0.5264, 0.0402], ["Pr", 0.0681, 0.5533, 0.9012], ["O", 0.6515, 0.9799, 0.0806], ["N", 0.6456, 0.8521, 0.7398], ["Pr", 0.5671, 0.5371, 0.1618], ["N", 0.9044, 0.0622, 0.3409], ["O", 0.4671, 0.9268, 0.2791], ["N", 0.0476, 0.1046, 0.5204], ["O", 0.9778, 0.4116, 0.7838], ["Zr", 0.2046, 0.1737, 0.4498], ["Pr", 0.6143, 0.1821, 0.1049], ["O", 0.404, 0.8794, 0.9338], ["O", 0.9837, 0.3703, 0.5501], ["N", 0.427, 0.4082, 0.6428], ["O", 0.4177, 0.2447, 0.44], ["O", 0.2158, 0.5344, 0.5494], ["Zr", 0.9599, 0.9558, 0.4734], ["O", 0.2967, 0.277, 0.993], ["O", 0.5782, 0.184, 0.5743], ["Pr", 0.9016, 0.2683, 0.9167], ["Pr", 0.4432, 0.871, 0.7189], ["O", 0.404, 0.5619, 0.2796], ["O", 0.0826, 0.5216, 0.2368], ["O", 0.1735, 0.1232, 0.2606], ["O", 0.6495, 0.1308, 0.3003], ["N", 0.9392, 0.4339, 0.0264], ["O", 0.2699, 0.7461, 0.3571], ["O", 0.9796, 0.098, 0.8261], ["O", 0.3647, 0.0465, 0.71], ["O", 0.5516, 0.8822, 0.5112], ["Pr", 0.8775, 0.5204, 0.6475], ["O", 0.8716, 0.8974, 0.8889], ["Pr", 0.6532, 0.2915, 0.7351], ["Pr", 0.2542, 0.9341, 0.2776], ["O", 0.5203, 0.3309, 0.1925], ["Pr", 0.7681, 0.6266, 0.3713], ["N", 0.4237, 0.083, 0.1032], ["Pr", 0.6414, 0.3228, 0.3815], ["O", 0.8171, 0.9805, 0.5891], ["N", 0.2346, 0.2129, 0.6247], ["O", 0.8192, 0.833, 0.4009], ["Zr", 0.6997, 0.8393, 0.5686], ["O", 0.0397, 0.641, 0.7032], ["O", 0.7169, 0.4064, 0.5532], ["Zr", 0.578, 0.5229, 0.5916], ["O", 0.5769, 0.4988, 0.4137], ["N", 0.6118, 0.6765, 0.9767], ["O", 0.0642, 0.8556, 0.3763], ["N", 0.9001, 0.6542, 0.1929], ["Zr", 0.9628, 0.7733, 0.7793], ["N", 0.0343, 0.7522, 0.9297], ["N", 0.1616, 0.9889, 0.9141], ["Pr", 0.8073, 0.7329, 0.0256], ["O", 0.4462, 0.6258, 0.5381], ["N", 0.8261, 0.6618, 0.8192], ["Pr", 0.7549, 0.9626, 0.2562], ["O", 0.7056, 0.2089, 0.9201], ["O", 0.2487, 0.6622, 0.9765], ["Zr", 0.1864, 0.8202, 0.9732], ["O", 0.0271, 0.8708, 0.6244], ["O", 0.2777, 0.7648, 0.6605], ["Zr", 0.489, 0.9241, 0.0964], ["O", 0.9705, 0.5861, 0.4623]]}, "run_times": ["r²SCAN and HSE06 on the channel's crystal in our DFT code (8 atoms): 8 s on 16 vCPUs (Intel Xeon).", "melt, quench and vibrations of the glass with PET-MAD, 6 runs (99 atoms): 1,447 to 1,537 s each on 4 vCPUs (AMD EPYC).", "r²SCAN relaxation of the glass in our DFT code, 6 runs (99 atoms): 322 to 1,583 s each on 16 vCPUs (Intel Xeon).", "levels of the glass in our DFT code, once with HSE06 and twice with dielectric-dependent PBE0, 6 runs (99 atoms): 261 to 982 s each on 16 vCPUs (AMD EPYC, Intel Xeon).", "melt and quench of the insulator on the channel with PET-MAD, 10 runs (270 atoms): 1,087 to 1,876 s each on 16 vCPUs (AMD EPYC).", "r²SCAN relaxation of the stack in our DFT code, 10 runs (366 atoms): 332 to 1,128 s each on 16 vCPUs (AMD EPYC, Intel Xeon)."]}